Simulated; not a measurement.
{"material": "amorphous In₅₆Sn₂₇Ga₁₇ oxide", "family": "amorphous oxide semiconductors", "design": {"base": "In", "second": "Sn", "second_percent": 27, "third": "Ga", "third_percent": 17, "fourth": null, "fourth_percent": 0}, "nominal_atomic_percent": {"Ga": 6.45, "In": 21.25, "O": 62.05, "Sn": 10.25}, "method": "One cell of this glass, which learned potentials quenched from the melt and DFT then relaxed. One cell's values scatter about the glass's. Springs kept the hot anions from pairing. So fast a quench leaves more disorder than a real glass has, and the composition may really crystallise or unmix. VASP then calculated the cells in r²SCAN+rVV10 at one k-point, without spin. A cell counts as relaxed if no force is over 0.15 eV/Å. A learned potential proposes how the ions follow a strain or a field, and directions in which it slides are pinned. That can leave one cell's modulus a fifth too high. The moduli are Voigt's averages, an upper bound. Neighbours are counted within 1.32 times the cation's usual distance to its three nearest anions, and their means are over the cations. The mean bond length averages each kind of bond's median. The formation energy is from the elements' crystals and molecules, whose runs had their own cutoff and k-meshes, with no correction. The electrons' responses are plain r²SCAN's. ε∞ is from our DFT code, by perturbation theory on a 3×3×3 mesh, with the cells as VASP had relaxed them. The ions' part of κ is VASP's, with Born charges from a finite field at one k-point. The spectrum is VASP's, of independent electrons on a 3×3×3 mesh, with the empty bands raised by HSE06's shift. Tauc's line is fitted where α is 30,000 to 200,000 per cm, and no gap is given where it ends well below the cells' lowest transitions. The index is at 633 nm, from our DFT code's ε∞, with that spectrum's dispersion.", "check_against_measurements": {"summary": "Against measurements on dense films and bulk glasses of oxides and oxynitrides, this method's mean error, and its root-mean-square error in a change, were: density 1% low and 5% (45 cases); Young's modulus 18% low and 21% (29 cases); index 1% high and 3% (34 cases); dielectric constant κ 3% low and 37% (76 cases); Tauc gap 13% low and 23% (31 cases, and 1 with no value). Over amorphous materials of all sorts, they were 1% high and 2% for 50 bond lengths, and 1% high and 13% for 53 coordination numbers. No formation energy or thermal conductivity was compared. Those cases had ε∞ from VASP's finite field at one k-point, so the index and κ with our DFT code's ε∞ haven't been compared with measurements.", "properties": {"density": {"bar": "met", "least_change_taken_as_resolved": "12%"}, "Young's modulus": {"bar": "missed, with an error in a change of 21% (23% among films), against a bar of 11% and 64% for predicting no change", "least_change_taken_as_resolved": "26%"}, "refractive index": {"bar": "missed, with an error in a change of 4.1% among films, against a bar of 3.5% and 19% for predicting no change", "least_change_taken_as_resolved": "7%"}, "dielectric constant κ": {"bar": "missed, with an error in a change of 37% (45% among films), against a bar of 15% and 90% for predicting no change", "least_change_taken_as_resolved": "57%"}, "mean bond length": {"bar": "missed, with an error in a change of 2.7% among films, against a bar of 2% and 22% for predicting no change", "least_change_taken_as_resolved": "4%"}, "mean coordination number": {"bar": "missed, with an error in a change of 13% (15% among films), against a bar of 10% and 69% for predicting no change", "least_change_taken_as_resolved": "17%"}}}, "atoms_in_the_cell": {"Ga": 6, "In": 22, "O": 64, "Sn": 11}, "density_g_per_cm3": 6.531, "youngs_modulus_gpa": 105.749, "mean_coordination": 5.462, "mean_bond_length_angstrom": 2.095, "formation_energy_ev_per_atom": -1.8, "static_dielectric_constant": 15.288, "refractive_index": 2.15, "bulk_modulus_gpa": 107.156, "shear_modulus_gpa": 39.591, "electronic_dielectric_constant": 4.34, "hse06_gap_between_levels_at_gamma_ev": 2.186, "failures": [], "structure_from_the_learned_potential": {"cubic_cell_side_angstrom": 11.054, "positions_angstrom": {"Ga": [[10.356, 2.385, 8.211], [5.054, 5.065, 3.494], [7.348, 2.129, 1.887], [4.231, 6.908, 6.295], [3.556, 10.051, 0.183], [7.544, 5.817, 2.247]], "In": [[7.38, 2.066, 9.555], [8.743, 6.597, 10.477], [6.468, 10.055, 0.266], [4.702, 7.19, 0.597], [3.233, 8.172, 3.827], [0.287, 4.706, 9.897], [4.725, 0.284, 3.128], [9.454, 0.179, 0.466], [0.955, 0.087, 2.743], [6.427, 7.926, 8.432], [2.279, 2.955, 3.518], [1.899, 5.661, 1.698], [5.297, 4.576, 8.832], [8.062, 3.744, 4.3], [0.28, 0.97, 5.882], [2.689, 9.398, 7.503], [8.592, 10.768, 3.561], [2.791, 6.5, 9.067], [8.247, 4.937, 7.523], [1.363, 1.176, 10.576], [10.188, 3.323, 1.512], [4.413, 3.079, 0.759]], "O": [[3.132, 7.268, 1.973], [9.799, 4.947, 0.243], [7.295, 9.605, 4.688], [9.756, 0.811, 7.468], [4.281, 5.607, 10.321], [6.382, 4.081, 7.101], [2.896, 1.08, 2.626], [5.811, 0.951, 5.103], [3.447, 2.871, 5.358], [8.482, 7.182, 1.473], [7.54, 6.027, 4.108], [5.751, 6.103, 2.045], [7.464, 4.001, 2.157], [10.31, 10.705, 4.624], [9.414, 4.377, 5.848], [3.75, 4.201, 2.408], [1.067, 8.071, 8.566], [8.961, 8.305, 9.163], [4.263, 6.345, 4.503], [3.233, 2.071, 10.47], [5.92, 7.895, 6.189], [6.014, 1.5, 7.995], [0.757, 2.592, 7.068], [1.358, 10.278, 6.173], [2.379, 10.976, 9.066], [9.901, 5.788, 8.752], [9.984, 9.191, 6.878], [0.119, 2.627, 9.83], [4.738, 9.694, 1.566], [6.281, 8.15, 10.581], [5.88, 3.237, 10.343], [4.497, 9.744, 4.418], [8.537, 2.15, 0.443], [1.203, 3.749, 1.789], [9.524, 8.123, 4.124], [1.261, 9.103, 3.478], [0.115, 6.983, 5.914], [7.639, 10.924, 1.679], [10.681, 10.481, 9.889], [8.422, 6.951, 6.806], [2.756, 7.986, 5.893], [5.582, 1.693, 1.825], [0.414, 6.512, 3.031], [0.672, 1.758, 4.034], [3.879, 5.358, 7.268], [0.005, 1.335, 1.222], [4.277, 10.715, 7.214], [1.461, 5.057, 8.164], [1.535, 4.543, 4.977], [7.967, 0.004, 9.926], [10.792, 7.811, 0.312], [7.078, 5.976, 9.079], [10.101, 9.948, 2.056], [1.62, 5.973, 10.744], [1.777, 10.406, 0.673], [3.842, 2.843, 7.861], [7.126, 9.771, 7.578], [5.951, 3.71, 4.472], [9.802, 4.389, 3.273], [8.326, 1.788, 3.45], [4.22, 7.825, 8.125], [2.97, 8.441, 10.476], [4.89, 10.896, 10.248], [8.777, 3.21, 8.568]], "Sn": [[0.158, 8.972, 5.194], [5.773, 10.156, 6.003], [10.83, 5.362, 4.671], [5.315, 2.62, 6.174], [2.36, 3.917, 6.784], [7.725, 7.695, 5.121], [10.273, 7.931, 2.225], [0.973, 8.985, 10.402], [10.28, 7.412, 7.719], [4.146, 1.035, 8.8], [9.006, 10.217, 8.358]]}}, "structure_relaxed_by_dft": {"cubic_cell_side_angstrom": 11.027, "positions_angstrom": {"Ga": [[10.35, 2.374, 8.195], [5.076, 5.071, 3.49], [7.315, 2.078, 1.871], [4.202, 6.9, 6.281], [3.544, 10.027, 0.187], [7.569, 5.769, 2.229]], "In": [[7.379, 2.05, 9.516], [8.701, 6.603, 10.462], [6.458, 10.027, 0.267], [4.7, 7.176, 0.596], [3.226, 8.169, 3.799], [0.26, 4.692, 9.904], [4.709, 0.302, 3.112], [9.436, 0.181, 0.447], [0.912, 0.091, 2.761], [6.405, 7.923, 8.412], [2.272, 2.936, 3.507], [1.932, 5.624, 1.71], [5.294, 4.581, 8.795], [8.032, 3.721, 4.302], [0.261, 0.977, 5.847], [2.674, 9.384, 7.495], [8.569, 10.743, 3.552], [2.77, 6.474, 9.075], [8.235, 4.92, 7.499], [1.412, 1.238, 10.637], [10.127, 3.317, 1.541], [4.452, 3.215, 0.729]], "O": [[3.132, 7.268, 1.955], [9.718, 4.931, 0.255], [7.282, 9.563, 4.657], [9.704, 0.822, 7.42], [4.253, 5.526, 10.347], [6.382, 4.057, 7.065], [2.85, 1.043, 2.654], [5.831, 0.941, 5.078], [3.425, 2.81, 5.355], [8.481, 7.182, 1.497], [7.411, 5.992, 4.098], [5.757, 6.036, 1.976], [7.425, 3.951, 2.152], [10.301, 10.652, 4.595], [9.412, 4.344, 5.83], [3.718, 4.22, 2.425], [1.061, 8.057, 8.541], [8.92, 8.281, 9.13], [4.264, 6.361, 4.48], [3.279, 2.09, 10.475], [5.907, 7.875, 6.181], [6.004, 1.492, 7.959], [0.781, 2.566, 7.059], [1.369, 10.279, 6.148], [2.368, 10.961, 9.08], [9.871, 5.771, 8.742], [9.978, 9.169, 6.859], [0.133, 2.614, 9.822], [4.738, 9.66, 1.57], [6.29, 8.113, 10.562], [5.906, 3.245, 10.287], [4.483, 9.732, 4.403], [8.518, 2.141, 0.423], [1.18, 3.719, 1.763], [9.519, 8.036, 4.129], [1.236, 9.061, 3.44], [0.145, 6.95, 5.922], [7.583, 10.943, 1.693], [10.63, 10.452, 9.828], [8.426, 6.917, 6.762], [2.721, 7.984, 5.867], [5.52, 1.73, 1.812], [0.467, 6.492, 3.029], [0.607, 1.808, 4.012], [3.874, 5.329, 7.234], [11.018, 1.33, 1.236], [4.274, 10.677, 7.207], [1.453, 5.033, 8.161], [1.538, 4.526, 4.967], [7.935, 11.01, 9.9], [10.764, 7.809, 0.298], [7.043, 5.969, 9.038], [10.041, 9.912, 2.035], [1.599, 5.957, 10.74], [1.762, 10.383, 0.687], [3.827, 2.837, 7.858], [7.119, 9.757, 7.545], [5.916, 3.676, 4.46], [9.709, 4.5, 3.234], [8.355, 1.793, 3.435], [4.198, 7.789, 8.117], [2.962, 8.417, 10.439], [4.889, 10.856, 10.215], [8.772, 3.208, 8.549]], "Sn": [[0.193, 8.928, 5.194], [5.765, 10.128, 5.979], [10.811, 5.359, 4.657], [5.302, 2.597, 6.154], [2.353, 3.897, 6.774], [7.698, 7.655, 5.093], [10.292, 7.908, 2.228], [0.966, 8.994, 10.363], [10.258, 7.387, 7.705], [4.142, 1.038, 8.79], [8.993, 10.191, 8.329]]}}, "run_times": ["r²SCAN response to a field in our DFT code, 4 runs (100 to 103 atoms): 29 to 30 s each on one H100."]}